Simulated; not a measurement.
{"formula": "Ca2(SO3)(SO4)", "space_group": "P-1", "property": "band gap", "method": {"name": "HSE06, without phonons or spin–orbit coupling, but for the values that name the coupling", "program": "dft"}, "notes": ["Coordinates of k are in the reciprocal axes of the conventional cell."], "values": {"band_gap_eV": 6.37, "gap_type": "indirect", "valence_top_at": "zone-boundary point k = (0.5, 0, 0)", "conduction_bottom_at": "Γ", "least_direct_gap_eV": 6.42, "least_direct_gap_at": "zone-boundary point k = (0.5, 0, 0)", "band_gap_with_spin_orbit_eV": 6.37}, "structure": {"cell": {"a": 5.209, "b": 6.384, "c": 9.373, "alpha": 106.23, "beta": 96.15, "gamma": 102.79}, "sites": [["Ca", "2i", 0.16, 0.283, 0.4859], ["Ca", "2i", 0.1777, 0.2733, 0.9515], ["S", "2i", 0.3313, 0.773, 0.8159], ["S", "2i", 0.3492, 0.7367, 0.3063], ["O", "2i", 0.1266, 0.8808, 0.897], ["O", "2i", 0.1614, 0.6211, 0.6618], ["O", "2i", 0.181, 0.6123, 0.1568], ["O", "2i", 0.2103, 0.9045, 0.3854], ["O", "2i", 0.3786, 0.5841, 0.3972], ["O", "2i", 0.3948, 0.6117, 0.8994], ["O", "2i", 0.3761, 0.1563, 0.7067]], "relaxed_in": "r²SCAN", "starting_structure": "a calculated one from the Alexandria database"}, "ground_state": {"method": "r²SCAN", "program": "dft", "energy_above_hull_meV_per_atom": 96, "band_gap_eV": 5.21, "magnetic_order": "none"}, "notes_on_the_results": {"notes": ["Spin–orbit coupling doesn't change the gap in r²SCAN on this structure, and so is taken not to change HSE06's."], "on_the_method": {"known_error": "In our tests on 19 crystals other than halides to which it gave over 6 eV, HSE06 missed the measured gap, mostly an edge of absorption, by 0.65 eV on average, and was usually too narrow."}}, "run_times": {"this_property": ["HSE06 single point with band energies (22 atoms, 24 k-points, bands at 6 k-points): 20 s on 16 vCPUs (AMD EPYC).", "r²SCAN+SOC single point with band energies (22 atoms, 40 k-points, with a search for the band edges over many further k-points): 25 s on 16 vCPUs (AMD EPYC).", "Together these used 12 vCPU-minutes.", "Of these, the runs added for a study of the band edges with spin–orbit coupling (methods run: r²SCAN+SOC) used 6.7 vCPU-minutes.", "A calculation may also rest on runs that weren't added for it."]}}